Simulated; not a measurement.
{"formula": "La3Sn", "space_group": "I4/mmm", "property": "optical response and colour of a metal", "method": {"name": "r²SCAN", "program": "dft", "known_error": "In our tests on 21 metals, its reflectance near 633 nm missed the measured one by 4 percentage points in the median, but by 19 to 28 in copper, TiN and AuAl₂, and in an earlier test by 38 in VN."}, "notes": ["The spectrum is that of independent particles, without local fields or spin–orbit coupling. The free electrons' damping isn't calculated, but taken as 0.1 eV. The transitions between bands are smeared by 0.1 eV, and their lifetimes, which would smooth peaks and dips, are left out.", "A reflectance is a flat surface's at normal incidence, and the colour is that of its mirror reflection in daylight. They and ε are means over polarisations. The film is free-standing and has that mean ε, and the sunlight is AM1.5G. The sphere is far smaller than the wavelength, and a value for a range is a mean over photon energy.", "These are the figures of the magnetic order that is given, and can change much with that order. The plasma energy and colour can be far off if the moments are false. r²SCAN misplaces the f levels of La, so the transitions from or to them are unreliable.", "The lowest plasmon is taken as the first energy at which ε₁ rises through zero with an ε₂ under 2, or under 5 if that zero is sharp. The strongest peak of energy loss can lie far higher. Over 8 eV ε₁ often grazes zero, so the plasmon can be many eV wide, and another zero could have counted. Its energy hasn't been tested against measurement."], "caution": "The crystal's structure or ground state is in some doubt; see the notes after the results.", "structure": {"cell": {"a": 4.96, "c": 10.464}, "sites": [["La", "2a", 0, 0, 0], ["La", "4d", 0, 0.5, 0.25], ["Sn", "2b", 0, 0, 0.5]], "relaxed_in": "r²SCAN", "starting_structure": "a calculated one from the Alexandria database"}, "values": {"unscreened_plasma_energy_of_free_electrons_eV": 3.77, "least_unscreened_plasma_energy_over_polarisations_eV": 3.37, "polarisation_of_plasmon_and_onset": "across c", "lowest_plasmon_eV": 9.97, "interband_onset_eV": null, "reflectance_percent": {"450 nm": 57, "550 nm": 59, "633 nm": 59, "650 nm": 61}, "permittivity_at_633_nm": {"ε1": -6.1, "ε2": 18}, "interband_ε2": {"0.5 eV": 94, "0.75 eV": 50, "1 eV": 37, "1.25 eV": 36, "1.5 eV": 33, "2 eV": 18, "3 eV": 13, "5 eV": 7.6}, "plasmonic_quality_−ε1/ε2_at_633_nm": 0.34, "colour_CIELAB": {"L*": 81, "a*": 0, "b*": 1, "C*": 1}, "sunlight_absorbed_by_an_opaque_piece_percent": 36, "daylight_through_a_10_nm_film_percent": 24, "width_of_hyperbolic_range_eV": 0.0, "absorption_of_a_small_sphere_in_water_um2_per_um3": {"400 to 700 nm": 16, "700 to 1350 nm": 4.6}, "mean_interband_ε2_from_800_to_2500_nm": 46}, "ground_state": {"method": "r²SCAN", "program": "dft", "energy_above_hull_meV_per_atom": 39, "magnetic_order": "antiferromagnetic"}, "notes_on_the_results": {"notes": ["The free electrons' plasma energy is 3.77 eV (4.0 across c and 3.4 along c). The plasmon is given for light polarised across c, where the crystal conducts best. With the transitions between bands, the lowest plasmon lies at 9.97 eV, where that polarisation's ε₁ rises through zero and ε₂, with the free electrons' part, is 0.66.", "Up to 8 eV, the mean ε₂ of the transitions between bands has a local peak of 8.6 at 5.1 eV. For light polarised across c, the ε₂ of the transitions between bands is already over 1 at 0.3 eV, the lowest energy that is looked at, so no onset is given. A clear window, in which it stays under 1 just above the plasmon, is looked for only where the plasmon lies under 5 eV.", "At 633 nm, by axis, ε is −2.5 + 18i across c and −13 + 19i along c. Depending on the polarisation, it reflects 55% across c and 69% along c, a contrast of 14 points.", "The absorption of a small sphere of it in water has no strong, clear peak between 0.5 and 5 eV, but rises to 71 μm² per μm³ by 5 eV. The sphere's plasmon needs ε₁ near −3.5 and a small ε₂.", "From 0.88 eV to 1.33 eV, ε₁ is negative for one polarisation and positive for another. But to count as hyperbolic it has to be larger in size than ε₂ in both, and no such range is 0.05 eV wide. Within that stretch it comes nearest at 1.12 eV, where ε is −15 + 31i across c and 12 + 45i along c.", "The remaining notes are on the crystal's structure and ground state.", "The crystal lies 39 meV per atom above another structure of this formula, one from the Materials Project in space group Pm-3m.", "DFT often gives a metal weak moments that the real one lacks, so this one's may not be real."]}, "run_times": {"this_property": ["r²SCAN single point with independent-particle optics (8 atoms, 800 k-points, 400-point k-mesh for the optics, 192 bands, k·p interpolation between the k-points, spin-polarised): 85 s on 16 vCPUs (Intel Xeon)."]}}